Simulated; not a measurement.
{"formula": "Fe3CoPd4", "space_group": "C2/m", "property": "plasma frequency and Fermi velocity", "method": {"name": "r²SCAN", "program": "The DFT code and BoltzTraP2 26.3.1", "known_error": "In our tests on 28 metals, its plasma frequencies missed the measured ones by 13% in the median and were mostly too high, most of all in the magnets Fe and FeSn, at 1.7 and 2.6 times the measured."}, "notes": ["BoltzTraP2 interpolated the bands from 4437 irreducible k-points. The sums over the Fermi surface are at 300 K, without spin–orbit coupling. The plasma frequency is Drude's, unscreened. All electrons are taken to have one mean free path λ, which isn't calculated. Correlations that make electrons heavier are left out.", "These are the figures of the magnetic order that is given, and can change much with that order.", "The remaining notes are on the crystal's structure and ground state.", "r²SCAN puts the magnetic metals Cr, Fe and Co too low in energy beside many of their compounds, so one that has been made can seem unstable, most of all where that element is among its competing phases.", "r²SCAN can give a metal moments that are too large, or that the real one lacks, and can choose the wrong order."], "structure": {"cell": {"a": 8.4, "b": 3.792, "c": 7.66, "beta": 117.17}, "sites": [["Fe", "2a", 0, 0, 0], ["Fe", "4i", 0.4991, 0, 0.2555], ["Co", "2c", 0, 0, 0.5], ["Pd", "4i", 0.2494, 0, 0.3753], ["Pd", "4i", 0.2503, 0, 0.8744]], "relaxed_in": "r²SCAN", "starting_structure": "a calculated one from the Alexandria database"}, "values": {"plasma_frequency_eV": 5.98, "rms_fermi_velocity_1e5_m_per_s": 6.69, "resistivity_times_mean_free_path_1e-16_ohm_m2": 11.5, "lowest_plasma_frequency_eV": 5.78, "highest_plasma_frequency_eV": 6.26, "resistivity_times_mean_free_path_along_best_axis_1e-16_ohm_m2": 10.1, "resistivity_times_mean_free_path_along_worst_axis_1e-16_ohm_m2": 13.5, "spin_polarisation_of_current_percent": 62}, "ground_state": {"method": "r²SCAN", "program": "dft", "energy_above_hull_meV_per_atom": 78, "magnetic_order": "ferromagnetic"}, "notes_on_the_results": {"notes": ["The plasma frequency is 6.26 eV at 12° from the normal to the bc plane, 5.90 along b and 5.78 at 12° from c, with a root mean square of 5.98.", "The resistivity times λ is 10.1 × 10⁻¹⁶ Ω m² at 2° from the normal to the bc plane, 11.3 along b and 13.5 at 2° from c, with a harmonic mean of 11.5.", "The mean plasma frequency is 5.38 eV for the majority spin and 2.62 eV for the minority spin, which add in squares. In these sums the two spins have 0.13 and 0.29 states per eV and atom, with root-mean-square velocities of 10.9 and 3.51 × 10⁵ m/s. With one relaxation time, the current's spin polarisation is 62%, in favour of the majority spin."]}, "run_times": {"this_property": ["r²SCAN single point with band energies, 20 runs (8 atoms, 882 k-points, spin-polarised): from 30 s to 50 s (both of those: bands at 444 k-points) on 16 vCPUs, summing to 12 min.", "BoltzTraP2, band interpolation and Boltzmann transport, 3 runs (8 atoms, 14 bands): from 33 s (558 irreducible k-points) to 40 s (1,440 irreducible k-points) on 4 vCPUs (Intel Xeon), summing to 1.8 min.", "BoltzTraP2, band interpolation and Boltzmann transport (8 atoms, 14 bands, 4,437 irreducible k-points): 81 s on 32 vCPUs (Intel Xeon).", "Together these used 4.1 vCPU-hours."]}}